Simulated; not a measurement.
{"formula": "SrPuBr4", "space_group": "R-3m", "property": "refractive index and optical absorption", "method": {"name": "r²SCAN+rVV10 by independent particles, moved to HSE06's gap, without excitons, local fields, phonons or spin–orbit coupling", "program": "dft", "known_error": "In our test on PbTe, whose gap spin–orbit coupling nearly closes, this method falsely made it a solar cell of 28% efficiency."}, "notes": ["Spin–orbit coupling, which is left out, splits a partly filled f shell, and may change the gap and this spectrum markedly.", "The onsets share the error of HSE06's gap. We have no test on such magnets, and in our tests on four magnetic dioxides of actinides HSE06 missed the measured gap by 0.3 eV on average.", "Coordinates of k are in the reciprocal axes of the conventional cell.", "The remaining notes are on the crystal's structure and ground state.", "A partly filled 5f shell has several states in r²SCAN, and a calculation can end in one that is up to 0.1 eV per atom above the lowest, with another gap and another ranking of the magnetic orders. In our tests, r²SCAN put plutonium's dihalides, Pu₂Cl₅ and Pu₂Br₅ 50 to 150 meV per atom below mixtures of the metal and the trihalide. That is doubtful, since a study of the phase diagram of Pu and PuCl₃ found no lower chloride (Los Alamos report LADC-5728).", "r²SCAN puts the filled 5f levels of plutonium too high and the empty ones too low, so the real gap may be much wider than r²SCAN's, as it was by 1.5 to 2 eV in our tests of three dioxides.", "With spin–orbit coupling a gap in r²SCAN+rVV10 is usually too narrow, so it needn't be nearer the real one than the gap without.", "r²SCAN+rVV10 can choose the wrong magnetic order, or give one to a crystal that really has none."], "caution": "Some of these results are doubtful; see the notes after them.", "structure": {"cell": {"a": 5.139, "c": 25.416}, "sites": [["Sr", "3a", 0, 0, 0], ["Pu", "3b", 0, 0, 0.5], ["Br", "6c", 0, 0, 0.1257], ["Br", "6c", 0, 0, 0.3763]], "relaxed_in": "r²SCAN+rVV10", "starting_structure": "a calculated one from the Alexandria database"}, "values": {"refractive_index_at_long_wavelengths": 2.06, "electronic_permittivity": 4.26, "refractive_index_at_589_nm": 2.24, "refractive_index_at_589_nm_by_polarisation": {"across c": 2.3, "along c": 2.16}, "birefringence_at_long_wavelengths": 0.107, "birefringence_at_589_nm": 0.14, "abbe_number": null, "onset_of_direct_absorption_at_1_per_μm_eV": 1.54, "onset_above_band_gap_eV": 0.04, "onset_of_direct_absorption_at_10_per_μm_eV": 1.98, "direct_absorption_at_589_nm_per_μm": 15, "efficiency_of_an_ideal_solar_cell_0.5_μm_thick_by_direct_absorption_percent": 30.4}, "ground_state": {"method": "r²SCAN+rVV10", "program": "dft", "energy_above_hull_meV_per_atom": 20, "magnetic_order": "ferromagnetic", "kind_of_order_is_decided_in_this_method": false}, "notes_on_the_results": {"notes": ["Spin–orbit coupling takes much of r²SCAN+rVV10's gap, so this spectrum, which lacks it, may be far from the real one.", "Every transition is moved up by 1.21 eV, which makes the least direct gap 1.54 eV, as in HSE06. The band gap in HSE06 is 1.50 eV, and without phonons nothing is absorbed between the two.", "The transition across r²SCAN+rVV10's least direct gap, at the zone-boundary point k = (0, 0.5, 1), is weak: its Kane energy 2|p|²/m is 0.11 eV, as a mean over polarisations (0.17 across c and 0.00 along c). That is summed over the 2 transitions within about 0.03 eV of the lowest. No transition at that point up to 3.0 eV higher has a mean Kane energy of 1 eV.", "Some polarisation reaches 1 per μm at 1.54 eV, and at 1.66 eV all of them do, a spread of 0.13 eV. By axis, it is first reached at 1.54 eV across c and 1.66 eV along c.", "Up to 9 eV, the mean ε₂, smoothed by 0.1 eV, has peaks of 3.1 at 2.1 eV, 0.56 at 4.6 eV, 0.57 at 5.3 eV and 8.2 at 8.5 eV.", "Light of 589 nm lies above the direct gap, so the index there is the real part of a complex one, which we haven't tested and which can change fast with the wavelength. The mean index doesn't rise from 656 nm to 486, where it is 2.30 and 1.87, so it has no Abbe number.", "Sunlight (AM1.5G) offers 28.9 mA/cm² above the band gap of 1.50 eV, of which a film 500 nm thick on a mirror, with no reflection at its front, absorbs 27.4. With only the radiative loss of a perfect absorber with that gap, a film's efficiency would be 30.4%. That is as uncertain as the absorption near the edge.", "The shift exceeds the gap that it corrects, so the strength of the absorption near the edge is uncertain. Where that absorption is strong, the index is uncertain too, even at long wavelengths. In a magnet one shift for all transitions is crude, and those within an ion's own shell, which colour many such crystals, are missing. With Pu, spin–orbit coupling could lower the edge by anything from almost nothing to about 1.2 eV, and no value from this spectrum is corrected for that. If p, d or f levels of Pu form a band edge, spin–orbit coupling mixes them, which can brighten a weak or forbidden transition, though not one that parity forbids, and can shrink the spread between polarisations. r²SCAN+rVV10 misplaces the f levels of Pu, so the transitions from or to them are unreliable.", "The remaining notes are on the crystal's structure and ground state.", "The crystal's relaxation began in space group C2/m with 6 atoms in the primitive cell, and ended within 0.03 Å of the higher symmetry of space group R-3m.", "The crystal's strongest bonds, judged by their lengths, formed layers before its relaxation, and now form a three-dimensional network.", "The ground state's moments on plutonium are the spins alone, without the orbital moments that spin–orbit coupling brings. The real moments on plutonium, and their order, may be quite different, or they may vanish.", "The magnetic order is undecided, since the lowest states are too close to rank with confidence.", "The gap depends on the order: in r²SCAN+rVV10 and on the same k-points, another state, with opposed spins and no net moment, has a gap that is 0.13 eV wider."]}, "run_times": {"this_property": ["HSE06 single point, 2 runs (6 atoms, 32 k-points, spin-polarised): 51 to 54 s each on 16 vCPUs (Intel Xeon).", "PBEsol+U single point, 2 runs (6 atoms, 15 k-points, spin-polarised): 8 s each on 4 vCPUs (Intel Xeon).", "PBEsol+U search for the lowest filling of the orbitals (6 atoms, 15 k-points, spin-polarised, light settings): 6 s on 4 vCPUs (Intel Xeon).", "r²SCAN+rVV10 single point with independent-particle optics, 2 runs (6 atoms, 240 k-points, spin-polarised): 17 s (1 k-point for the optics, 26 empty bands) and 82 s (52 empty bands, k·p interpolation between the k-points) on 16 vCPUs (AMD EPYC).", "Together these used 56 vCPU-minutes."]}}